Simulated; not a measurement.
{"case": "In in place of Ge at the interface of NiGe(001) on Ge(001)", "method": "The results below are calculated by density functional theory, and not measured. Each follows the name of its functional. The learned potential PET-MAD relaxed 296 starting structures. From its lowest and displacements of the best, r²SCAN in our DFT code (PAW, 500 eV, Gaussian smearing of 0.1 eV) relaxed 30 to 0.02 eV/Å on a shifted 3×2 k-mesh, and gave the listed sites' values on 5×4. The slab has a dipole correction. Its two ends are held, at the distance that PET-MAD's relaxation or else the clean cell gave, unless r²SCAN's stress across it was over 0.3 GPa and so reset that. HSE06, also in our DFT code, ran on the whole cell at r²SCAN's structures. Its value is its difference from r²SCAN on 2×2, added to r²SCAN's. Taking that on 2×2 with another shift instead moves the energies and shifts that are given by up to 0.04 eV. For 4 of HSE06's sites our DFT code warned that a state with a gap or unpaired electrons might lie lower, which wasn't pursued. Band edges are the bulk crystal's in the same functional, placed in the cell by the potential at its atoms. A site has spin only where a moment is given. Nothing has spin–orbit coupling.", "check_against_measurements": "This method failed its check against measurements: r²SCAN missed 14 segregation and partition energies at silicides and germanides by 0.46 eV (root mean square), against 0.28 eV for guessing zero, though nearly all of those rest on one study each and about half weren't at equilibrium. Its shifts at the lowest site missed 22 measured changes in the effective barrier, mostly at unknown densities of dopant, by 0.26 eV, against 0.29 eV for guessing no change, and had the right sign for only 11 of the 15 that were 0.1 eV or more. No measurement tested the segregation energy from the semiconductor's interior, which site is lowest, the barriers themselves, or any value in HSE06 or at the lower density.", "numerical_checks": "In 24 cases at contacts, r²SCAN single points in VASP came within 0.08 eV of our DFT code's for one segregation energy each and any shift, and a finer k-mesh moved those by up to 0.04 eV. A longer search found no lower site for that energy but for a form of Se in Si that only a dense sheet can take. A slab thinner by a fifth moved four dopants' energies at one contact by up to 0.07 eV from the semiconductor's interior and 0.13 eV from the metal's.", "limits": "This is one ordered interface at 0 K, with one dopant atom in each cell. It has no steps, dislocations, vacancies, clusters or second phases, which can dominate a real sample, and nothing tests whether so much of the dopant would dissolve.", "interface": "Calculated figures here are r²SCAN's, unless another method is named. NiGe (MnP type, space group Pnma, with a = 5.31, b = 3.45 and c = 5.80 Å before straining) is laid with its (001) face on Ge(001), and its [2 1 0] direction along the semiconductor's [0 1 0]. The semiconductor has r²SCAN's own lattice, and the contact is strained to fit it, by +1.7% along that direction and +3.8% across it, with a shear strain of 0.8%. That leaves it under a mean tension of 3.8 GPa, which a relaxed film lacks. That stress lowers a dopant's energy inside the contact by about 0.12 eV for each 5 Å³ that it adds, and does the opposite for one that shrinks the crystal. This orientation was picked because it fits a small cell, and needn't be the one in which a real film grows. The Ge ends in a plane of 5 Ge (a whole one has 6), with 1 bond between those atoms. The next plane has 1 Ni, and the one over it 1 Ge. At the interface, 1 Ni lies off the contact's own sites, and is counted with it. The bonds from the semiconductor to the contact, up to 1.2 times the sum of the covalent radii, are 7 Ge–Ni of 2.35 to 2.53 Å and 5 Ge–Ge of 2.43 to 2.80 Å. The slab has 30 Å of the semiconductor under 17 Å of the contact. The contact's far face is held on the strained crystal's sites, and is bare. Hydrogen closes every bond of the semiconductor's far face. In r²SCAN the Fermi level lies in or close to the valence band, so carriers bend the bands, by 0.06 eV between a depth of 8 Å and where the barrier is read. A test of whether the clean slab would keep a magnetic moment gave no result. The learned potential PET-MAD searched over where each crystal ends and how the two lie, with single atoms of Ni and Ge added or removed, and r²SCAN relaxed 10 of its lowest structures. The lowest of those was taken. Short anneals with that potential then found no lower arrangement of the same atoms. The search may have missed a lower structure, and kept only abrupt ones, so any mixing or further reaction of the two crystals is left out. The structure wasn't compared with a measured one.", "definitions": "The segregation energy is that of the cell with In on the lowest site found at the interface, less that with it on the lowest found in one side's interior, both in place of Ge. It is negative where the dopant prefers the interface, which reaches from about 3.7 Å under the boundary to 3.6 Å over it. The boundary is the height at which Ge, below, meets NiGe. The energies in sites count from that lowest site at the interface. Every cell is neutral and has one dopant, so in an interior too the dopants form a sheet. Its carriers can pass to the other side, 1 to 2 nm away, so that reference isn't a bulk crystal's at a set Fermi level. The shift is the doped cell's barrier for electrons less the clean cell's, from the electrostatic potential at the deep atoms of each side, so that it includes any band bending in the first 1 to 2 nm. The barrier for holes changes by as much the other way. A barrier lies between the Fermi level and a band edge of bulk Ge, and is negative where the Fermi level is in that band. In was also tried in place of Ni or as an interstitial, with DFT only where the potential put that near the lowest. Sites that replace different atoms are compared at the chemical potentials that the crystals Ge and NiGe set.", "warnings": ["HSE06 had a coarse k-mesh here, on which other contacts' shifts were up to about 0.1 eV off.", "In r²SCAN the fit leaves NiGe under a mean tension of 3.8 GPa, which can move a misfitting dopant's energy there by tenths of an eV from a relaxed film's.", "There is no value at a lower density, so how far the results are from a lone dopant's is untested.", "Some of these results are doubtful; see the notes after them."], "dopant_density_in_1e14_per_cm2": 1.03, "segregation_energy_eV": {"from the interior of Ge": {"r2SCAN": -0.95, "HSE06": -1.04}, "from the interior of NiGe": {"r2SCAN": -0.54, "HSE06": -0.52}}, "electron_barrier_shift_eV": {"r2SCAN": 0.01, "HSE06": 0.01}, "lowest_site_at_the_interface": {"relaxed_in": "r2SCAN", "place": "the first atomic layer of Ge", "sort": "in place of Ge", "height_over_the_boundary_A": 0.0, "neighbours": "3 Ni at 2.60 to 3.10 Å and 3 Ge at 2.61 to 2.98 Å", "replaces_atom": 132}, "partition_energy_eV": {"inside NiGe less inside Ge": {"r2SCAN": -0.4, "HSE06": -0.52}}, "barriers_eV": {"r2SCAN": {"clean": {"for electrons": 0.38, "for holes": -0.03}, "doped": {"for electrons": 0.39, "for holes": -0.04}}, "HSE06": {"clean": {"for electrons": 0.73, "for holes": 0.01}, "doped": {"for electrons": 0.74, "for holes": 0.0}}}, "sites": [{"relaxed_in": "r2SCAN", "place": "the interior of Ge", "sort": "in place of Ge", "height_over_the_boundary_A": -15.8, "neighbours": "4 Ge at 2.57 Å", "replaces_atom": 58, "counts_as_the_interface": false, "energy_eV": {"r2SCAN": 0.95, "HSE06": 1.04}, "raises_the_upper_ends_levels_against_the_lowers_by_eV": {"r2SCAN": -0.15}}, {"relaxed_in": "r2SCAN", "place": "the seventh atomic layer of Ge", "sort": "in place of Ge", "height_over_the_boundary_A": -8.6, "neighbours": "4 Ge at 2.58 Å", "replaces_atom": 90, "counts_as_the_interface": false, "energy_eV": {"r2SCAN": 0.88}}, {"relaxed_in": "r2SCAN", "place": "the third atomic layer of Ge", "sort": "in place of Ge", "height_over_the_boundary_A": -2.7, "neighbours": "4 Ge at 2.62 to 2.70 Å", "replaces_atom": 112, "counts_as_the_interface": true, "energy_eV": {"r2SCAN": 0.32, "HSE06": 0.31}, "electron_barrier_shift_eV": {"r2SCAN": 0.02, "HSE06": 0.04}}, {"relaxed_in": "r2SCAN", "place": "the second atomic layer of Ge", "sort": "in place of Ge", "height_over_the_boundary_A": -1.2, "neighbours": "4 Ge at 2.66 to 2.71 Å", "replaces_atom": 113, "counts_as_the_interface": true, "energy_eV": {"r2SCAN": 0.12}, "electron_barrier_shift_eV": {"r2SCAN": 0.01}}, {"relaxed_in": "r2SCAN", "place": "the first atomic layer of Ge", "sort": "in place of Ge", "height_over_the_boundary_A": 0.0, "neighbours": "3 Ni at 2.60 to 3.10 Å and 3 Ge at 2.61 to 2.98 Å", "replaces_atom": 132, "counts_as_the_interface": true, "energy_eV": {"r2SCAN": 0.0, "HSE06": 0.0}, "electron_barrier_shift_eV": {"r2SCAN": 0.01, "HSE06": 0.01}}, {"relaxed_in": "r2SCAN", "place": "the first atomic layer of Ge", "sort": "in place of Ge", "height_over_the_boundary_A": 0.1, "neighbours": "2 Ni at 2.57 to 2.71 Å and 2 Ge at 2.64 to 2.71 Å", "replaces_atom": 114, "counts_as_the_interface": true, "energy_eV": {"r2SCAN": 0.06}, "electron_barrier_shift_eV": {"r2SCAN": 0.0}}, {"relaxed_in": "r2SCAN", "place": "the third atomic layer of NiGe", "sort": "in place of Ge", "height_over_the_boundary_A": 1.1, "neighbours": "4 Ni at 2.58 to 2.69 Å and 1 Ge at 2.83 Å", "replaces_atom": 147, "counts_as_the_interface": true, "energy_eV": {"r2SCAN": 0.03, "HSE06": -0.06}, "electron_barrier_shift_eV": {"r2SCAN": 0.0, "HSE06": -0.01}}, {"relaxed_in": "r2SCAN", "place": "the interior of NiGe", "sort": "in place of Ge", "height_over_the_boundary_A": 8.6, "neighbours": "6 Ni at 2.52 to 2.63 Å and 2 Ge at 2.98 Å", "replaces_atom": 205, "counts_as_the_interface": false, "energy_eV": {"r2SCAN": 0.54, "HSE06": 0.52}}, {"relaxed_in": "r2SCAN", "place": "the interior of NiGe", "sort": "in place of Ge", "height_over_the_boundary_A": 8.6, "neighbours": "6 Ni at 2.53 to 2.63 Å and 2 Ge at 2.96 to 2.97 Å", "replaces_atom": 221, "counts_as_the_interface": false, "energy_eV": {"r2SCAN": 0.57}}], "change_in_an_electrons_potential_energy": {"about": "In r²SCAN, with the dopant on that lowest site: the median over the other atoms in slices of 4 Å, against the deep atoms of Ge.", "height_over_the_boundary_A": [-29, -26, -21, -18, -14, -10, -6, -2, 2, 6, 10, 14, 17], "eV": [0.0, 0.0, 0.0, 0.0, 0.0, 0.01, 0.02, 0.01, 0.0, -0.01, -0.01, -0.01, -0.01]}, "structures": {"about": "Cartesian positions in Å, both relaxed in r²SCAN. The doped one has the lowest site at the interface, and began from PET-MAD's relaxed structure. Atoms count from 1.", "cell": [[4.013, 8.0261, 0.0], [-8.0261, 8.0261, 0.0], [0.0, 0.0, 61.3944]], "boundary_z": 37.74, "held_atoms": [1, 2, 8, 9, 15, 16, 22, 23, 29, 30, 36, 37, 43, 44, 45, 46, 47, 48, 49, 50, 51, 52, 53, 54, 198, 199, 200, 201, 214, 215, 216, 217, 230, 231, 232, 233, 246, 247, 248, 249, 262, 263, 264, 265], "clean": ["Ge -0.010 2.310 7.882", "Ge -2.016 13.998 9.213", "Ge -6.029 7.983 10.627", "Ge -0.009 12.046 12.042", "Ge -4.022 6.026 13.460", "Ge 1.998 10.033 14.879", "Ge -2.014 4.014 16.298", "Ge -0.009 6.323 7.883", "Ge -6.029 9.985 9.212", "Ge -6.029 11.995 10.627", "Ge -4.022 8.033 12.042", "Ge -4.022 10.040 13.460", "Ge -2.015 6.020 14.878", "Ge -2.014 8.026 16.297", "Ge -0.010 10.336 7.882", "Ge 1.997 5.971 9.213", "Ge 1.997 7.983 10.627", "Ge -4.022 12.046 12.042", "Ge -4.022 14.052 13.460", "Ge -2.015 10.033 14.879", "Ge -2.014 12.040 16.298", "Ge -4.023 6.323 7.883", "Ge 1.997 9.985 9.212", "Ge -2.016 3.969 10.627", "Ge 4.004 8.033 12.042", "Ge -0.009 2.014 13.460", "Ge -2.015 14.046 14.878", "Ge -6.028 8.026 16.297", "Ge -4.023 10.336 7.882", "Ge -2.016 5.972 9.213", "Ge -2.016 7.983 10.627", "Ge -0.009 4.020 12.042", "Ge -0.009 6.026 13.460", "Ge -6.028 10.033 14.879", "Ge 1.999 4.014 16.298", "Ge -4.023 14.349 7.883", "Ge -2.016 9.985 9.213", "Ge -2.016 11.995 10.627", "Ge -0.009 8.033 12.042", "Ge -0.009 10.040 13.460", "Ge 1.998 6.020 14.878", "Ge 1.999 8.026 16.297", "H -0.009 3.816 7.617", "H -0.009 1.657 6.500", "H -0.009 5.671 6.500", "H -0.009 7.829 7.618", "H -0.009 11.842 7.617", "H -0.010 9.683 6.500", "H -4.023 7.829 7.619", "H -4.023 5.671 6.500", "H -4.023 11.842 7.617", "H -4.022 9.683 6.500", "H -4.022 13.697 6.500", "H -4.022 15.855 7.619", "Ge 4.005 8.026 17.717", "Ge -0.008 2.006 19.136", "Ge -2.013 14.047 20.558", "Ge -6.026 8.028 21.979", "Ge -0.006 12.037 23.392", "Ge -4.023 6.017 24.809", "Ge 2.003 10.033 26.246", "Ge -2.017 4.018 27.666", "Ge 4.008 8.020 29.077", "Ge -0.008 4.014 17.718", "Ge -0.007 6.021 19.138", "Ge -6.027 10.032 20.555", "Ge 2.000 4.011 21.974", "Ge -4.019 8.030 23.399", "Ge -4.017 10.037 24.821", "Ge -2.018 6.011 26.226", "Ge -2.010 8.018 27.635", "Ge -0.011 4.024 29.090", "Ge -0.007 8.026 17.716", "Ge -0.007 10.032 19.135", "Ge 2.000 6.021 20.558", "Ge 2.001 8.027 21.979", "Ge -4.018 12.037 23.392", "Ge -4.019 14.041 24.811", "Ge -2.006 10.039 26.237", "Ge -2.008 12.048 27.661", "Ge -0.006 7.999 29.053", "Ge -0.008 12.040 17.718", "Ge -4.020 6.021 19.138", "Ge 1.999 10.032 20.556", "Ge -2.013 4.013 21.973", "Ge 4.007 8.028 23.401", "Ge -0.005 2.011 24.821", "Ge -2.014 14.047 26.232", "Ge -6.029 8.028 27.648", "Ge -0.009 12.045 29.094", "Ge -4.021 8.026 17.716", "Ge -4.020 10.032 19.136", "Ge -2.013 6.022 20.557", "Ge -2.012 8.028 21.979", "Ge -0.007 4.011 23.392", "Ge -0.006 6.014 24.814", "Ge -6.025 10.042 26.243", "Ge 2.004 4.020 27.674", "Ge -4.014 8.033 29.049", "Ge -4.021 12.040 17.718", "Ge -4.020 14.047 19.138", "Ge -2.013 10.031 20.554", "Ge -2.012 12.036 21.973", "Ge -0.005 8.026 23.400", "Ge -0.001 10.035 24.819", "Ge 2.002 6.010 26.231", "Ge 2.007 8.012 27.649", "Ge -4.007 12.050 29.091", "Ge -0.029 2.004 30.486", "Ge -5.980 6.053 31.944", "Ge -6.013 8.086 33.363", "Ge -0.015 12.008 34.835", "Ge -4.318 6.027 36.215", "Ge -1.775 1.861 37.879", "Ge -0.001 6.028 30.527", "Ge -6.032 10.030 31.873", "Ge -6.010 12.011 33.302", "Ge -4.066 8.114 34.875", "Ge -3.799 10.168 36.271", "Ge -2.203 6.168 37.468", "Ge -0.026 9.993 30.462", "Ge 2.022 6.033 31.941", "Ge 2.013 8.049 33.367", "Ge -3.920 12.004 34.624", "Ge -4.042 14.004 36.000", "Ge -1.210 8.295 38.191", "Ge -4.005 6.053 30.491", "Ge 1.957 10.012 31.889", "Ge -2.095 3.999 33.280", "Ge 0.011 0.078 34.796", "Ge 0.062 2.116 36.225", "Ge -2.339 13.780 37.760", "Ge -4.012 10.023 30.482", "Ge -2.023 6.055 31.944", "Ge -2.030 8.030 33.438", "Ge -0.078 3.945 34.606", "Ge -0.122 5.911 36.032", "Ge -5.926 10.801 37.437", "Ge -3.991 14.055 30.525", "Ge -2.008 9.978 31.908", "Ge -1.925 12.002 33.270", "Ge 0.029 8.058 34.825", "Ge 0.100 10.015 36.417", "Ge 1.967 5.280 37.155", "Ni 3.095 8.634 39.692", "Ni -2.247 2.904 40.124", "Ge -6.598 7.987 39.125", "Ge 0.147 2.423 40.828", "Ni -6.157 7.175 42.435", "Ni 0.615 1.540 43.161", "Ge 3.528 7.800 41.950", "Ge -1.731 2.178 43.676", "Ni -3.094 5.468 39.695", "Ni -4.514 8.011 40.343", "Ge -0.934 4.591 39.093", "Ge -2.271 7.292 40.908", "Ni -0.583 3.901 42.495", "Ni -1.793 6.332 43.163", "Ge -2.844 4.540 41.877", "Ge -4.094 7.042 43.650", "Ni -5.825 10.209 39.711", "Ni 1.047 4.676 40.367", "Ge -3.565 9.885 39.184", "Ge -4.652 12.094 40.720", "Ni -2.970 8.851 42.465", "Ni -4.157 11.220 43.079", "Ge -5.332 9.458 41.956", "Ge 1.522 3.786 43.652", "Ni -0.166 7.017 39.842", "Ni -1.299 9.533 40.287", "Ge 2.096 6.549 39.221", "Ge 0.980 8.781 40.874", "Ni 2.642 5.521 42.463", "Ni 1.432 7.948 43.144", "Ge 0.300 6.140 42.010", "Ge -0.908 8.626 43.668", "Ni -2.519 12.136 39.567", "Ni -3.809 14.332 40.331", "Ge -0.286 11.487 39.075", "Ge -5.300 5.755 40.758", "Ni 0.206 10.371 42.417", "Ni -0.932 12.802 43.074", "Ge -2.099 11.117 41.816", "Ge -3.275 13.448 43.619", "Ni -1.884 10.416 37.726", "Ni 3.061 8.699 45.282", "Ni -2.165 3.082 45.933", "Ge -6.627 8.052 44.729", "Ge 0.183 2.424 46.475", "Ni -6.181 7.171 48.081", "Ni 3.070 8.724 50.904", "Ni -2.142 3.105 51.550", "Ni 0.638 1.543 48.737", "Ge -6.627 8.059 50.345", "Ge 3.517 7.818 47.536", "Ge -1.704 2.207 49.292", "Ge 0.184 2.464 52.121", "Ni -6.194 7.193 53.686", "Ni 0.628 1.575 54.348", "Ge 3.508 7.854 53.140", "Ge -1.709 2.236 54.894", "Ni -3.357 5.512 45.270", "Ni -4.542 7.932 45.917", "Ge -1.025 4.827 44.752", "Ge -2.215 7.261 46.469", "Ni -0.576 3.951 48.074", "Ni -3.350 5.516 50.901", "Ni -4.549 7.921 51.549", "Ni -1.767 6.363 48.730", "Ge -1.012 4.848 50.339", "Ge -2.912 4.620 47.529", "Ge -4.103 7.032 49.290", "Ge -2.223 7.279 52.121", "Ni -0.576 3.983 53.686", "Ni -1.780 6.391 54.348", "Ge -2.913 4.644 53.140", "Ge -4.117 7.052 54.894", "Ni -5.758 10.323 45.279", "Ni 1.064 4.686 45.925", "Ge -3.416 9.699 44.712", "Ge -4.613 12.070 46.474", "Ni -2.968 8.778 48.080", "Ni -5.760 10.331 50.900", "Ni 1.063 4.710 51.545", "Ni -4.176 11.183 48.739", "Ge -3.416 9.666 50.344", "Ge -5.306 9.434 47.540", "Ge 1.505 3.814 49.286", "Ge -4.633 12.093 52.121", "Ni -2.984 8.799 53.686", "Ni -4.188 11.206 54.348", "Ge -5.321 9.460 53.140", "Ge 1.501 3.841 54.894", "Ni -0.138 7.110 45.266", "Ni -1.343 9.529 45.934", "Ge 2.203 6.430 44.733", "Ge 0.986 8.853 46.480", "Ni 2.644 5.560 48.079", "Ni -0.140 7.118 50.902", "Ni -1.339 9.524 51.554", "Ni 1.440 7.960 48.741", "Ge 2.201 6.451 50.345", "Ge 0.308 6.215 47.530", "Ge -0.897 8.635 49.294", "Ge 0.986 8.884 52.121", "Ni 2.635 5.588 53.686", "Ni 1.431 7.996 54.348", "Ge 0.297 6.249 53.140", "Ge -0.906 8.657 54.894", "Ni -2.541 11.950 45.259", "Ni -3.741 14.330 45.918", "Ge -0.218 11.276 44.697", "Ge -5.419 5.657 46.475", "Ni 0.235 10.379 48.083", "Ni -2.546 11.936 50.901", "Ni -3.749 14.340 51.548", "Ni -0.966 12.791 48.741", "Ge -0.207 11.271 50.343", "Ge -2.100 11.050 47.533", "Ge -3.305 13.451 49.292", "Ge -5.433 5.674 52.121", "Ni 0.227 10.404 53.686", "Ni -0.977 12.812 54.348", "Ge -2.110 11.065 53.140", "Ge -3.314 13.473 54.894"], "doped": ["Ge -0.010 2.310 7.815", "Ge -2.016 13.998 9.146", "Ge -6.024 7.984 10.560", "Ge -0.003 12.051 11.974", "Ge -4.012 6.032 13.391", "Ge 2.009 10.042 14.811", "Ge -2.000 4.024 16.229", "Ge -0.009 6.323 7.816", "Ge -6.029 9.985 9.145", "Ge -6.024 11.996 10.559", "Ge -4.016 8.038 11.975", "Ge -4.012 10.045 13.392", "Ge -2.004 6.028 14.810", "Ge -2.000 8.035 16.228", "Ge -0.010 10.336 7.815", "Ge 1.997 5.972 9.146", "Ge 2.002 7.984 10.560", "Ge -4.016 12.051 11.974", "Ge -4.012 14.058 13.391", "Ge -2.004 10.042 14.811", "Ge -2.000 12.050 16.229", "Ge -4.023 6.323 7.816", "Ge 1.997 9.985 9.145", "Ge -2.011 3.970 10.560", "Ge 4.010 8.038 11.974", "Ge 0.001 2.019 13.392", "Ge -2.004 14.054 14.810", "Ge -6.013 8.036 16.228", "Ge -4.023 10.336 7.815", "Ge -2.016 5.972 9.146", "Ge -2.011 7.984 10.560", "Ge -0.003 4.025 11.974", "Ge 0.001 6.032 13.391", "Ge -6.017 10.042 14.811", "Ge 2.013 4.024 16.230", "Ge -4.023 14.349 7.816", "Ge -2.016 9.985 9.145", "Ge -2.011 11.996 10.560", "Ge -0.003 8.038 11.975", "Ge 0.001 10.045 13.392", "Ge 2.009 6.028 14.810", "Ge 2.013 8.036 16.228", "H -0.009 3.816 7.550", "H -0.009 1.657 6.433", "H -0.009 5.671 6.433", "H -0.009 7.829 7.551", "H -0.009 11.842 7.550", "H -0.010 9.683 6.433", "H -4.023 7.829 7.552", "H -4.023 5.671 6.433", "H -4.023 11.842 7.550", "H -4.022 9.683 6.433", "H -4.022 13.697 6.433", "H -4.022 15.855 7.552", "Ge 4.021 8.038 17.647", "Ge 0.011 2.020 19.066", "Ge -1.993 14.063 20.489", "Ge -6.003 8.046 21.908", "Ge 0.019 12.057 23.321", "Ge -3.994 6.038 24.737", "Ge 2.032 10.058 26.176", "Ge -1.982 4.045 27.593", "Ge 4.042 8.039 28.999", "Ge 0.008 4.027 17.649", "Ge 0.012 6.035 19.068", "Ge -6.007 10.048 20.484", "Ge 2.024 4.028 21.904", "Ge -3.995 8.050 23.328", "Ge -3.990 10.058 24.751", "Ge -1.987 6.036 26.153", "Ge -1.978 8.042 27.563", "Ge 0.025 4.053 29.018", "Ge 0.008 8.039 17.647", "Ge 0.012 10.046 19.065", "Ge 2.020 6.037 20.488", "Ge 2.024 8.046 21.908", "Ge -3.993 12.057 23.322", "Ge -3.990 14.063 24.739", "Ge -1.978 10.065 26.168", "Ge -1.977 12.076 27.590", "Ge 0.027 8.029 28.980", "Ge 0.008 12.053 17.648", "Ge -4.001 6.035 19.068", "Ge 2.019 10.048 20.484", "Ge -1.989 4.029 21.902", "Ge 4.031 8.049 23.329", "Ge 0.023 2.032 24.751", "Ge -1.984 14.071 26.158", "Ge -5.993 8.050 27.577", "Ge 0.025 12.080 29.019", "Ge -4.005 8.038 17.647", "Ge -4.002 10.045 19.066", "Ge -1.993 6.038 20.488", "Ge -1.989 8.046 21.908", "Ge 0.018 4.030 23.321", "Ge 0.022 6.035 24.740", "Ge -5.996 10.065 26.174", "Ge 2.038 4.046 27.601", "Ge -3.978 8.060 28.982", "Ge -4.005 12.053 17.649", "Ge -4.001 14.060 19.068", "Ge -1.993 10.047 20.484", "Ge -1.989 12.053 21.903", "Ge 0.019 8.047 23.329", "Ge 0.026 10.057 24.749", "Ge 2.031 6.033 26.156", "Ge 2.038 8.034 27.574", "Ge -3.975 12.079 29.023", "Ge 0.012 2.023 30.400", "Ge -5.945 6.084 31.883", "Ge -5.964 8.117 33.305", "Ge 0.060 12.064 34.755", "Ge -4.167 6.082 36.139", "Ge -1.765 1.896 37.842", "Ge 0.033 6.057 30.455", "Ge -5.997 10.047 31.795", "Ge -5.987 12.026 33.216", "Ge -3.994 8.158 34.801", "Ge -3.782 10.215 36.213", "Ge -2.069 6.169 37.421", "Ge 0.014 10.030 30.380", "Ge 2.052 6.065 31.878", "Ge 2.046 8.096 33.290", "Ge -3.906 12.034 34.537", "Ge -4.064 14.045 35.875", "Ge -1.207 8.349 38.165", "Ge -3.968 6.083 30.428", "Ge 2.003 10.043 31.797", "Ge -2.039 4.016 33.197", "Ge 0.041 0.130 34.721", "Ge 0.088 2.149 36.181", "In -2.277 13.540 37.716", "Ge -3.971 10.054 30.413", "Ge -1.983 6.088 31.879", "Ge -1.977 8.081 33.355", "Ge -0.036 3.975 34.549", "Ge -0.043 5.961 35.952", "Ge -5.903 10.828 37.413", "Ge -3.958 14.085 30.460", "Ge -1.959 10.026 31.833", "Ge -1.882 12.040 33.217", "Ge 0.070 8.119 34.766", "Ge 0.108 10.080 36.372", "Ge 2.008 5.309 37.093", "Ni 3.037 8.636 39.671", "Ni -2.274 2.925 40.119", "Ge -6.680 8.082 39.174", "Ge 0.136 2.409 40.811", "Ni -6.175 7.165 42.425", "Ni 0.598 1.529 43.149", "Ge 3.521 7.784 41.920", "Ge -1.733 2.170 43.675", "Ni -3.125 5.492 39.678", "Ni -4.562 7.977 40.305", "Ge -0.956 4.577 39.061", "Ge -2.292 7.311 40.882", "Ni -0.600 3.894 42.480", "Ni -1.812 6.330 43.148", "Ge -2.862 4.548 41.860", "Ge -4.116 7.029 43.652", "Ni -5.815 10.242 39.699", "Ni 1.009 4.679 40.360", "Ge -3.565 9.813 39.162", "Ge -4.697 12.103 40.734", "Ni -2.987 8.828 42.476", "Ni -4.188 11.202 43.099", "Ge -5.345 9.441 41.937", "Ge 1.499 3.777 43.651", "Ni -0.192 7.023 39.809", "Ni -1.286 9.556 40.284", "Ge 2.093 6.515 39.200", "Ge 0.963 8.782 40.859", "Ni 2.622 5.522 42.463", "Ni 1.423 7.938 43.124", "Ge 0.275 6.143 41.991", "Ge -0.916 8.615 43.667", "Ni -2.557 11.949 39.748", "Ni -3.781 14.314 40.291", "Ge -0.311 11.512 39.078", "Ge -5.343 5.721 40.752", "Ni 0.213 10.362 42.429", "Ni -0.936 12.792 43.082", "Ge -2.100 11.059 41.909", "Ge -3.291 13.440 43.621", "Ni -1.894 10.465 37.707", "Ni 3.053 8.693 45.278", "Ni -2.167 3.076 45.935", "Ge -6.639 8.042 44.716", "Ge 0.173 2.418 46.477", "Ni -6.188 7.165 48.082", "Ni 3.065 8.719 50.903", "Ni -2.146 3.102 51.550", "Ni 0.631 1.538 48.739", "Ge -6.630 8.054 50.346", "Ge 3.510 7.813 47.535", "Ge -1.710 2.202 49.292", "Ge 0.179 2.460 52.121", "Ni -6.194 7.193 53.686", "Ni 0.628 1.575 54.348", "Ge 3.508 7.854 53.140", "Ge -1.709 2.236 54.894", "Ni -3.363 5.507 45.272", "Ni -4.558 7.918 45.917", "Ge -1.038 4.822 44.739", "Ge -2.224 7.253 46.471", "Ni -0.580 3.947 48.076", "Ni -3.352 5.514 50.902", "Ni -4.551 7.919 51.549", "Ni -1.772 6.359 48.732", "Ge -1.015 4.844 50.341", "Ge -2.916 4.615 47.530", "Ge -4.110 7.027 49.291", "Ge -2.225 7.277 52.122", "Ni -0.576 3.983 53.686", "Ni -1.780 6.391 54.348", "Ge -2.913 4.644 53.140", "Ge -4.117 7.052 54.894", "Ni -5.776 10.313 45.281", "Ni 1.052 4.681 45.921", "Ge -3.435 9.686 44.725", "Ge -4.630 12.064 46.470", "Ni -2.978 8.772 48.077", "Ni -5.763 10.327 50.901", "Ni 1.060 4.705 51.548", "Ni -4.184 11.176 48.735", "Ge -3.421 9.664 50.342", "Ge -5.317 9.427 47.538", "Ge 1.499 3.809 49.288", "Ge -4.635 12.091 52.121", "Ni -2.984 8.799 53.686", "Ni -4.188 11.206 54.348", "Ge -5.321 9.460 53.140", "Ge 1.501 3.841 54.894", "Ni -0.147 7.101 45.265", "Ni -1.352 9.523 45.930", "Ge 2.191 6.428 44.730", "Ge 0.979 8.845 46.479", "Ni 2.636 5.555 48.081", "Ni -0.144 7.115 50.900", "Ni -1.344 9.523 51.552", "Ni 1.433 7.955 48.741", "Ge 2.197 6.446 50.346", "Ge 0.301 6.210 47.529", "Ge -0.904 8.631 49.292", "Ge 0.981 8.881 52.121", "Ni 2.635 5.588 53.686", "Ni 1.431 7.996 54.348", "Ge 0.297 6.249 53.140", "Ge -0.906 8.657 54.894", "Ni -2.553 11.942 45.260", "Ni -3.752 14.322 45.917", "Ge -0.218 11.270 44.704", "Ge -5.431 5.650 46.474", "Ni 0.230 10.374 48.081", "Ni -2.548 11.933 50.900", "Ni -3.751 14.336 51.550", "Ni -0.973 12.784 48.738", "Ge -0.210 11.267 50.343", "Ge -2.107 11.042 47.535", "Ge -3.313 13.447 49.292", "Ge -5.437 5.672 52.121", "Ni 0.227 10.404 53.686", "Ni -0.977 12.812 54.348", "Ge -2.110 11.065 53.140", "Ge -3.314 13.473 54.894"]}, "notes_on_the_results": {"warnings": ["HSE06 puts another of the sites 0.06 eV under r²SCAN's lowest, which the main values keep.", "In r²SCAN the Fermi level of the clean and doped cells lies at or past a band edge of Ge. Carriers then limit the shift, which depends on the method's gap and the slab's thickness.", "In HSE06 the Fermi level of the clean and doped cells lies at or past a band edge of Ge. Carriers then limit the shift, which depends on the method's gap and the slab's thickness."]}, "run_times": ["r²SCAN relaxation in our DFT code, 31 runs (265 to 266 atoms): 538 to 1,335 s each on 32 vCPUs (AMD EPYC).", "search of the dopant's sites with the learned potential PET-MAD (265 atoms): 1,528 s on 16 vCPUs (AMD EPYC).", "r²SCAN single point in our DFT code, 14 runs (2 to 265 atoms): 5 to 677 s each on 16 vCPUs (AMD EPYC).", "r²SCAN single point in our DFT code, 2 runs (265 atoms): 443 to 832 s each on 32 vCPUs (AMD EPYC).", "run in our DFT code that needed a larger machine, 11 runs (265 atoms): 757 to 1,912 s each on 32 vCPUs (AMD EPYC).", "r²SCAN single point in our DFT code, 11 runs (265 atoms): 488 to 1,920 s each on 60 vCPUs (AMD EPYC, Intel Xeon).", "HSE06 single point in our DFT code, 12 runs (265 atoms): 1,037 to 2,356 s each on 60 vCPUs (Intel Xeon).", "r²SCAN band edges of a bulk crystal in our DFT code, 2 runs (2 atoms): 6 to 7 s each on 16 vCPUs (AMD EPYC).", "HSE06 band edges of a bulk crystal in our DFT code (2 atoms): 9 s on 16 vCPUs (AMD EPYC)."]}